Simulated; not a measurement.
{"step": "Ta(CH3)(NH2)Cl2* → Ta(CH3)Cl2* + NH2*", "face": "ε-TaN(10-11)", "about": "Part of a network of reactions for the thermal atomic layer deposition of TaN on itself. The slab was cut from the crystal at rev-vdW-DF2's lattice (a = 5.210, c = 2.913 Å), and is 9.2 Å thick, with its lowest 58% of atoms held and N outermost. In rev-vdW-DF2 it had the lowest surface energy of 12 endings with the film's own formula, of 4 low-index faces that aren't polar, each in its smallest cell. In rev-vdW-DF2's tests of this slab with Cl, CO and an adatom, a finer k-mesh than the energies' moved an energy of adsorption by up to 0.02 eV (0.7%), a wider cell (where the site was the same) by 0.006 eV (0.3%), and more held layers by 0.03 eV (1.1%), where the percentages are of those energies' mean size. Vibrations are taken on a rigid slab, so by the reduced mass the stretch of a bond to one of its N, other than H's, can be a quarter or more too low. The film is taken to be this form of the crystal, though it may grow in another, or be amorphous.", "method": "Plane-wave PAW DFT in our DFT code. rev-vdW-DF2 made the structures and vibrations, from starts that learned potentials proposed, and r²SCAN+rVV10, optB88-vdW and RPBE are single points on those structures. optB88-vdW is close kin to rev-vdW-DF2, so their agreement shows little, and RPBE has no dispersion, so it binds large fragments too weakly. A star marks what is adsorbed. Each fragment is alone in its cell on a clean face, where a film that grows is crowded and rough. Energies are electronic, with no zero-point energy unless they say so. The slab is Ta48N48, with its lowest 56 atoms held, in a cell of 1.12 nm² by 27.5 Å, with a dipole correction. Its k-mesh is 2×2 shifted for structures and 3×3 shifted for energies, which are extrapolated from a Gaussian smearing of 0.2 eV. Each energy had a search for lower electronic states. rev-vdW-DF2's also tested for a magnet, and the other methods have spin only where it found one. Wavenumbers are with the slab held still, so by the reduced mass the stretch of a bond to one of its atoms is too low, by up to about half where that atom is much the lighter. Reactants and products are each at their lowest found, and apart, from runs that aren't among those timed here. Atoms count as bonded within 1.22 times the sum of their covalent radii plus 0.1 Å, and hollows of different stacking aren't told apart.", "search": "The learned potential PET-MAD began 18 scans and 40 guesses with the bonds half made, and refined the lowest, which it also tried at 24 other places. Another learned potential climbed from 32 copies of the lowest tops. DFT tried 4 of the lowest paths, and a lower one may exist. Moves between sites and conformers are taken to be faster than the step. One calculator jumped between all these structures, which is the likely cause of any warning on its trajectory's energy.", "known_errors": ["Against 15 barriers of small molecules on Ru, Rh, Ir and NiAl, derived from measurements (three are those of functionals that match molecular beams, one of them RPBE), the mean absolute error was 0.41 eV (46% of the mean size) in rev-vdW-DF2, 0.50 (55%) in r²SCAN+rVV10, 0.35 (39%) in optB88-vdW and 0.16 (18%) in RPBE. On average rev-vdW-DF2 put the 7 from the gas 0.56 eV (77%) too low, the 5 splittings on the surface 0.29 eV (31%) too low and the 3 recombinations 0.28 eV (22%) too high. In rev-vdW-DF2, 29 differences between them of over 0.2 eV (0.87 on average) were 58% off, and 86% had the right sign. So rev-vdW-DF2 missed our pass mark (0.2 eV and 25%, with differences under 50% off and 85% right in sign). RPBE met it. Trends between faces are barely tested. No measured case had a halogen, a precursor or a large ligand, or was on Mo or a silicide.", "In all 26 whole reactions that were checked against tabulated enthalpies (of metal halides, carbonyls and RuO₄), all four methods put the way from the gaseous precursor to the film too far uphill, by a mean 1.6 to 1.9 eV a molecule (47% to 57% of the mean size). Their spread doesn't show this error, and how it's shared among the steps is unknown.", "A random 162 steps were searched again on PET-MAD alone, about three times as hard and from another seed. In rev-vdW-DF2 its top was over 0.1 eV lower (about 14% of a typical barrier) in 24, and that much higher in 11. Only 10 of the lower ones were converged saddles that lead to the products, and those were at most 0.5 eV lower.", "As a test of the program alone, VASP made r²SCAN+rVV10 single points on the same structures for 1099 steps of smaller fragments without spin. Its barriers differed from our DFT code's by a mean 0.004 eV (0.6% of their mean size), and by at most 0.03."], "outcome": "The top is a saddle that was converged on DFT's forces, with a negative curvature along its mode. DFT relaxations from its two sides gave the structures before and after it. Those could stop at 0.05 eV/Å, so either may be a shelf and no true minimum.", "top_above_the_reactants_eV": {"rev-vdW-DF2": 0.81, "r²SCAN+rVV10": 0.83, "optB88-vdW": 0.74, "RPBE": 0.66, "range": "0.17 eV, 22% of their mean size (0.09 eV without RPBE)"}, "reaction_energy_eV": {"rev-vdW-DF2": -0.51, "r²SCAN+rVV10": -0.57, "optB88-vdW": -0.59, "RPBE": -0.73, "range": "0.22 eV, 37% of their mean size (0.08 eV without RPBE)", "signs": "agree"}, "rates": {"about": "By transition-state theory, at kT/h over the highest in free energy of the top and the two sides, with no tunnelling, diffusion or count of equivalent paths. Where two fragments meet, a constant is per site, and is to be multiplied by both coverages. The adsorbate's atoms vibrate harmonically on a rigid slab, with imaginary modes and those under 50 cm⁻¹ raised to that, which understates the entropy of what is loosely bound.", "°C": [200, 300, 400], "forward": {"rev-vdW-DF2_zero_point_change_to_the_top_eV": -0.05, "rev-vdW-DF2_prefactor_over_the_top_at_300_°C_per_s": "2.7e+13", "log10_rate_constant_per_s": {"rev-vdW-DF2": [5.3, 6.8, 7.8], "r²SCAN+rVV10": [5.0, 6.6, 7.7], "optB88-vdW": [6.0, 7.4, 8.4], "RPBE": [6.9, 8.1, 9.0], "range": [1.9, 1.5, 1.3], "range_without_RPBE": [1.0, 0.8, 0.7]}}, "backward": {"rev-vdW-DF2_zero_point_change_to_the_top_eV": -0.03, "rev-vdW-DF2_prefactor_over_the_top_at_300_°C_per_s": "5.4e+12", "log10_rate_constant_per_s": {"rev-vdW-DF2": [-1.1, 1.4, 3.1], "r²SCAN+rVV10": [-2.0, 0.7, 2.5], "optB88-vdW": [-1.2, 1.3, 3.1], "RPBE": [-1.8, 0.8, 2.6], "range": [0.9, 0.7, 0.6], "range_without_RPBE": [0.9, 0.7, 0.6]}}}, "in_rev-vdW-DF2": {"apart": {"Ta(CH3)(NH2)Cl2*": "Ta to 2 N and 4 Ta; C to 1 Ta; H to 1 Ta; Cl to 1 Ta; N to 2 Ta", "Ta(CH3)Cl2*": "Ta to 1 N and 3 Ta; C to 1 Ta; H to 1 Ta; Cl to 1 Ta", "NH2*": "N to 2 Ta"}, "along_the_path": {"before": {"eV_against_the_top_on_the_structures_mesh": -0.48, "parting_Ta1–N8_Å": 2.28, "bonded": "Ta to 2 N and 5 Ta; Cl to 1 Ta (×2); N to 1 Ta"}, "top": {"eV_against_the_top_on_the_structures_mesh": 0.0, "parting_Ta1–N8_Å": 2.81, "bonded": "Ta to 2 N and 4 Ta; Cl to 1 Ta (×2); N to 2 Ta"}, "after": {"eV_against_the_top_on_the_structures_mesh": -0.16, "parting_Ta1–N8_Å": 3.14, "bonded": "Ta to 2 N and 3 Ta; Cl to 1 Ta (×2); N to 2 Ta"}}, "at_the_top": {"bonds_to_the_slab_Å": {"Ta1–N(s)": [2.06, 2.27], "Ta1–Ta(s)": [2.63, 3.24, 3.46, 3.6], "Cl6–Ta(s)": [2.54], "Cl7–Ta(s)": [2.78], "N8–Ta(s)": [2.14, 2.73]}, "own_bonds_Å": {"Ta1–C2": 2.2, "Ta1–Cl6": 2.53, "Ta1–Cl7": 2.46}, "bader_charge_e": -0.49, "bader_charges_e": {"Ta1": 1.85, "C2": -0.44, "Cl6": -0.63, "Cl7": -0.65, "N8": -1.3}, "work_function_eV": {"clean": 4.28, "with_it": 4.39}, "d_band_centre_of_the_bonded_atoms_when_clean_eV": 0.92, "largest_move_of_a_slab_atom_Å": 0.18, "wavenumbers_cm-1": "163i 53 85 93 120 134 144 159 174 185 206 213 262 275 444 471 481 521 559 604 659 1161 1380 1386 1503 2896 2959 2975 3297 3376", "structure_Å": "Ta1 0.00 0.00 1.10; C2 -0.38 -1.04 3.00; H3 -1.43 -1.40 3.05; H4 -0.23 -0.39 3.88; H5 0.26 -1.93 3.12; Cl6 -1.95 1.41 1.89; Cl7 1.70 1.65 1.78; N8 2.41 -1.44 1.12; H9 2.81 -2.35 1.39; H10 2.17 -1.00 2.02; Ta(s) -0.88 -0.26 -1.36; Ta(s) 1.09 2.36 -0.84; Ta(s) 1.09 -2.84 -0.81; N(s) 1.16 0.30 -0.82; Ta(s) -2.00 2.33 -0.48; N(s) -0.43 -1.78 0.15; Ta(s) 3.33 -0.32 -0.45"}}, "run_times": ["a search for a fragment's poses with the learned potential PET-MAD (106 atoms): 1,397 s on 16 vCPUs (Intel Xeon).", "a search for a step's saddles with the learned potential PET-MAD (106 atoms): 1,302 s on 16 vCPUs (AMD EPYC).", "rev-vdW-DF2 search for a saddle and its ends in our DFT code, with the learned potential PET-MAD choosing the steps, 2 runs (106 atoms): 1,154 to 1,653 s each on 16 vCPUs (AMD EPYC, Intel Xeon).", "rev-vdW-DF2 relaxation of a slab in our DFT code (96 atoms): 72 s on 16 vCPUs (AMD EPYC).", "rev-vdW-DF2 single point on a slab in our DFT code, with a search for lower electronic states, 3 runs (96 to 106 atoms): 88 to 1,396 s each on 16 vCPUs (AMD EPYC, Intel Xeon).", "r²SCAN+rVV10 single point on a slab in our DFT code, with a search for lower electronic states, 2 runs (96 to 106 atoms): 280 to 368 s each on 16 vCPUs (AMD EPYC).", "optB88-vdW single point on a slab in our DFT code, with a search for lower electronic states, 2 runs (96 to 106 atoms): 127 to 382 s each on 16 vCPUs (AMD EPYC, Intel Xeon).", "RPBE single point on a slab in our DFT code, with a search for lower electronic states, 2 runs (96 to 106 atoms): 103 to 215 s each on 16 vCPUs (Intel Xeon).", "searches for saddles and their ends with a learned potential, and not DFT (106 atoms): 30 s on one shared H100.", "rev-vdW-DF2 force constants of an adsorbate by finite differences in our DFT code, 2 runs (106 atoms): 791 to 1,104 s each on 16 vCPUs (AMD EPYC)."]}